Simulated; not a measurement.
{"series": "Loss of NEtMe from Zn(NEtMe)Z as a radical, in the gas", "what_changes": "the ligand Z, which stays", "about": "These values are gathered from the members' own records, and the series may have further members that aren't given here. A pair of members is compared in the methods that have both. The methods disagree on it if two put it in opposite orders, each by more than any stated margin, and it's otherwise too close to tell if one is within that margin. Signs are counted likewise. A percentage is null where the mean size is within the margin. Agreement between methods doesn't show that they're right.", "quantities": [{"quantity": "the reaction's enthalpy at 298 K, in kJ/mol", "methods_and_checks": ["Single points, in Gaussian bases, on PBE0-D3(BJ) structures, with shared vibrational and spin–orbit terms. CCSD(T) is in a triple-zeta basis, with MP2's correction to quadruple zeta. A member may never have been made. The check that follows covers only the members that are marked as within it. On 36 measured main-group bond enthalpies (nearly all to H, halogens or alkyls, and none of them to Ga or In), ωB97M-V is off by a mean of 10 kJ/mol (3.1%), and passes the marks that were set beforehand."], "members": [{"member": "ZnH(NEtMe) (Z = H)", "note": "ωB97M-V's reaction energy is 25 kJ/mol below CCSD(T)'s 333 (both electronic), so the main value is unsure.", "ωB97M-V": 294.0, "PBE0-D3(BJ)": 279.1, "r²SCAN-D4": 276.1, "ωB97M(2)": 306.5, "CCSD(T)": 319.4}, {"member": "ZnMe(NEtMe) (Z = Me)", "ωB97M-V": 292.4, "PBE0-D3(BJ)": 277.6, "r²SCAN-D4": 273.9, "ωB97M(2)": 305.0, "CCSD(T)": 315.2}, {"member": "ZnCl(NEtMe) (Z = Cl)", "ωB97M-V": 281.4, "PBE0-D3(BJ)": 266.8, "r²SCAN-D4": 262.6, "ωB97M(2)": 292.5, "CCSD(T)": 306.4}, {"member": "Zn(NEtMe)2 (Z = NEtMe, ethylmethylamido)", "ωB97M-V": 296.9, "PBE0-D3(BJ)": 280.1, "r²SCAN-D4": 272.0, "ωB97M(2)": 306.3, "CCSD(T)": 317.5}], "agreement": {"margin": 4.0, "all methods": {"on_each_member's_sign": {"agree": 4, "disagree": 0}, "on_each_pair's_order": {"agree": 3, "disagree": 0, "too_close_to_tell": 3}}, "PBE0-D3(BJ) against ωB97M-V": {"on_each_member's_sign": {"agree": 4, "disagree": 0}, "on_each_pair's_order": {"agree": 3, "disagree": 0, "too_close_to_tell": 3}, "mean_difference": -15.3, "mean_absolute_difference_as_percent_of_the_mean_size": 5.2, "mean_absolute_difference_in_changes_between_members_as_percent_of_their_mean_size": 13.9}, "r²SCAN-D4 against ωB97M-V": {"on_each_member's_sign": {"agree": 4, "disagree": 0}, "on_each_pair's_order": {"agree": 3, "disagree": 0, "too_close_to_tell": 3}, "mean_difference": -20.0, "mean_absolute_difference_as_percent_of_the_mean_size": 6.9, "mean_absolute_difference_in_changes_between_members_as_percent_of_their_mean_size": 44.3}, "ωB97M(2) against ωB97M-V": {"on_each_member's_sign": {"agree": 4, "disagree": 0}, "on_each_pair's_order": {"agree": 3, "disagree": 0, "too_close_to_tell": 3}, "mean_difference": 11.4, "mean_absolute_difference_as_percent_of_the_mean_size": 3.9, "mean_absolute_difference_in_changes_between_members_as_percent_of_their_mean_size": 22.9}, "CCSD(T) against ωB97M-V": {"on_each_member's_sign": {"agree": 4, "disagree": 0}, "on_each_pair's_order": {"agree": 3, "disagree": 0, "too_close_to_tell": 3}, "mean_difference": 23.5, "mean_absolute_difference_as_percent_of_the_mean_size": 8.1, "mean_absolute_difference_in_changes_between_members_as_percent_of_their_mean_size": 34.5}}}, {"quantity": "the length of the bond that breaks, in Å", "methods_and_checks": ["Relaxed in PBE0-D3(BJ), in the DFT code. On 33 measured gas-phase bond lengths, PBE0-D3(BJ) is off by a mean of 0.009 Å (0.5%), and passes the marks that were set beforehand."], "members": [{"member": "ZnH(NEtMe) (Z = H)", "PBE0-D3(BJ)": 1.807}, {"member": "ZnMe(NEtMe) (Z = Me)", "PBE0-D3(BJ)": 1.811}, {"member": "ZnCl(NEtMe) (Z = Cl)", "PBE0-D3(BJ)": 1.793}, {"member": "Zn(NEtMe)2 (Z = NEtMe, ethylmethylamido)", "PBE0-D3(BJ)": 1.795}]}]}